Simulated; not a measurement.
{"step": "SiCl3N(C(CH3)(NCH3))(CH3)* → Me-amd* + SiCl3*", "abbreviations": {"Me-amd": "N,N'-dimethylacetamidinate, C4H9N2"}, "face": "NiSi(010)", "about": "Part of a network of reactions for the thermal atomic layer deposition of NiSi on itself. The slab was cut from the crystal at rev-vdW-DF2's lattice (a = 5.156, b = 3.364, c = 5.600 Å), and is 6.7 Å thick, with its lowest 40% of atoms held and Ni and Si outermost. In rev-vdW-DF2 its surface energy is 16% above that of the lowest face that was tried, (111), at chemical potentials midway between those of the film's equilibria with its two neighbouring solids. In rev-vdW-DF2's tests of this slab with Cl, CO and an adatom, a finer k-mesh than the energies' moved an energy of adsorption by up to 0.01 eV (0.9%), a wider cell (where the site was the same) by 0.05 eV (3.9%), and more held layers by 0.03 eV (2.3%), where the percentages are of those energies' mean size. Large adsorbates in the wide cell also shift the top atoms sideways, by up to 0.5 Å, which those tests don't cover. ", "method": "Plane-wave PAW DFT in our DFT code. rev-vdW-DF2 made the structures and vibrations, from starts that learned potentials proposed, and r²SCAN+rVV10, optB88-vdW and RPBE are single points on those structures. optB88-vdW is close kin to rev-vdW-DF2, so their agreement shows little, and RPBE has no dispersion, so it binds large fragments too weakly. A star marks what is adsorbed. Each fragment is alone in its cell on a clean face, where a film that grows is crowded and rough. Energies are electronic, with no zero-point energy unless they say so. The slab is Ni60Si60, with its lowest 48 atoms held, in a cell of 1.73 nm² by 25 Å, with a dipole correction. Its k-mesh is 2×2 shifted for structures and 3×3 shifted for energies, which are extrapolated from a Gaussian smearing of 0.2 eV. Each energy had a search for lower electronic states. rev-vdW-DF2's also tested for a magnet, and the other methods have spin only where it found one. Wavenumbers are with the slab held still, so by the reduced mass the stretch of a bond to one of its atoms is too low, by up to about half where that atom is much the lighter. Reactants and products are each at their lowest found, and apart, from runs that aren't among those timed here. For a metal complex that any cycle doses, a whole silane, H2, O2, O3 and N2O, that is only among the forms in which it lands from the gas. Free molecules and solids were relaxed in rev-vdW-DF2 too, in cells and meshes of their own, and each method has one cutoff for them and the slab. Atoms count as bonded within 1.22 times the sum of their covalent radii plus 0.1 Å, and hollows of different stacking aren't told apart.", "search": "The learned potential PET-MAD began 36 scans and 80 guesses with the bonds half made, and refined the lowest, which it also tried at 24 other places. Another learned potential climbed from 32 copies of the lowest tops. DFT tried 2 of the lowest paths, and a lower one may exist. Moves between sites and conformers are taken to be faster than the step. One calculator jumped between all these structures, which is the likely cause of any warning on its trajectory's energy.", "known_errors": ["Against 15 barriers of small molecules on Ru, Rh, Ir and NiAl, derived from measurements (three are those of functionals that match molecular beams, one of them RPBE), the mean absolute error was 0.41 eV (46% of the mean size) in rev-vdW-DF2, 0.50 (55%) in r²SCAN+rVV10, 0.35 (39%) in optB88-vdW and 0.16 (18%) in RPBE. On average rev-vdW-DF2 put the 7 from the gas 0.56 eV (77%) too low, the 5 splittings on the surface 0.29 eV (31%) too low and the 3 recombinations 0.28 eV (22%) too high. In rev-vdW-DF2, 29 differences between them of over 0.2 eV (0.87 on average) were 58% off, and 86% had the right sign. So rev-vdW-DF2 missed our pass mark (0.2 eV and 25%, with differences under 50% off and 85% right in sign). RPBE met it. Trends between faces are barely tested. No measured case had a halogen, a precursor or a large ligand, or was on Mo or a silicide.", "A random 162 steps were searched again on PET-MAD alone, about three times as hard and from another seed. In rev-vdW-DF2 its top was over 0.1 eV lower (about 14% of a typical barrier) in 24, and that much higher in 11. Only 10 of the lower ones were converged saddles that lead to the products, and those were at most 0.5 eV lower.", "As a test of the program alone, VASP made r²SCAN+rVV10 single points on the same structures for 1099 steps of smaller fragments without spin. Its barriers differed from our DFT code's by a mean 0.004 eV (0.6% of their mean size), and by at most 0.03."], "outcome": "The top is a saddle that was converged on DFT's forces, with a negative curvature along its mode. DFT relaxations from its two sides gave the structures before and after it. Those could stop at 0.05 eV/Å, so either may be a shelf and no true minimum. The saddle's mode hardly changes the reacting N–Si distance, so it's mainly another motion, such as a turn, a slide or an approach to the slab.", "top_above_the_reactants_eV": {"r²SCAN+rVV10": 1.22, "optB88-vdW": 1.19, "RPBE": 1.41}, "top_above_the_free_molecule_eV": {"r²SCAN+rVV10": -0.78, "optB88-vdW": -0.57, "signs": "differ, but only by RPBE's"}, "reaction_energy_eV": {"rev-vdW-DF2": -1.07, "r²SCAN+rVV10": -1.22, "optB88-vdW": -1.05, "signs": "agree"}, "rates": {"about": "By transition-state theory, at kT/h over the highest in free energy of the top and the two sides, with no tunnelling, diffusion or count of equivalent paths. Where two fragments meet, a constant is per site, and is to be multiplied by both coverages. The adsorbate's atoms vibrate harmonically on a rigid slab, with imaginary modes and those under 50 cm⁻¹ raised to that, which understates the entropy of what is loosely bound.", "°C": [200, 300, 400], "forward": {"rev-vdW-DF2_zero_point_change_to_the_top_eV": -0.02, "rev-vdW-DF2_prefactor_over_the_top_at_300_°C_per_s": "3.2e+12", "log10_rate_constant_per_s": {"rev-vdW-DF2": [1.1, 3.2, 4.6], "r²SCAN+rVV10": [-0.3, 2.0, 3.6], "optB88-vdW": [0.1, 2.3, 3.8], "RPBE": [-2.3, 0.4, 2.2], "range": [3.4, 2.8, 2.4], "range_without_RPBE": [1.4, 1.2, 1.0]}}, "backward": {"rev-vdW-DF2_zero_point_change_to_the_top_eV": -0.06, "rev-vdW-DF2_prefactor_over_the_top_at_300_°C_per_s": "3.0e+11", "log10_rate_constant_per_s": {"rev-vdW-DF2": [-10.9, -7.0, -4.3], "r²SCAN+rVV10": [-13.9, -9.5, -6.4], "optB88-vdW": [-11.8, -7.7, -4.8], "RPBE": [-13.8, -9.4, -6.3], "range": [3.0, 2.5, 2.1], "range_without_RPBE": [3.0, 2.5, 2.1]}}, "from_the_gas": {"about": "Of an ideal gas that is trapped at every collision, and then either leaves or takes this step, on 15 sites a nm².", "collisions_per_site_and_s_at_10_Pa": [5400.0, 5000.0, 4600.0], "log10_chance_per_collision": {"rev-vdW-DF2": [-1.8, -2.8, -3.4], "r²SCAN+rVV10": [-0.1, -1.0, -1.9], "optB88-vdW": [-1.8, -2.8, -3.5], "RPBE": [-23.2, -20.5, -18.5], "range": [23.1, 19.5, 16.6], "range_without_RPBE": [1.7, 1.8, 1.6]}}}, "in_rev-vdW-DF2": {"apart": {"SiCl3N(C(CH3)(NCH3))(CH3)*": "N to 1 Si; C to 1 Si; Cl to 1 Ni", "Me-amd*": "N to 1 Si (×2)", "SiCl3*": "Si to 1 Si; Cl to 1 Ni"}, "along_the_path": {"before": {"eV_against_the_top_on_the_structures_mesh": -0.44, "parting_N11–Si16_Å": 1.77, "bonded": "N to 1 Si"}, "top": {"eV_against_the_top_on_the_structures_mesh": 0.0, "parting_N11–Si16_Å": 1.88, "bonded": "N to 1 Si (×2); Si to 1 Si; Cl to 1 Ni"}, "after": {"eV_against_the_top_on_the_structures_mesh": -1.34, "parting_N11–Si16_Å": 3.78, "bonded": "N to 1 Si (×2); Si to 2 Ni; Cl to 1 Ni"}}, "at_the_top": {"bonds_to_the_slab_Å": {"N5–Si(s)": [1.88], "N11–Si(s)": [2.11], "Si16–Si(s)": [2.88], "Cl17–Ni(s)": [2.52]}, "own_bonds_Å": {"C1–N5": 1.47, "N5–C6": 1.33, "C6–C7": 1.49, "C6–N11": 1.45, "N11–C12": 1.51, "N11–Si16": 1.88, "Si16–Cl17": 2.08, "Si16–Cl18": 2.06, "Si16–Cl19": 2.1}, "bader_charge_e": -0.59, "bader_charges_e": {"C1": 0.29, "N5": -1.36, "C6": 0.81, "C7": 0.01, "N11": -1.47, "C12": 0.24, "Si16": 2.67, "Cl17": -0.71, "Cl18": -0.72, "Cl19": -0.73}, "work_function_eV": {"clean": 5.02, "with_it": 4.22}, "d_band_centre_of_the_bonded_atoms_when_clean_eV": -1.77, "largest_move_of_a_slab_atom_Å": 0.4, "wavenumbers_cm-1": "66i 40 62 77 85 102 114 130 138 162 186 205 218 220 226 237 247 256 297 340 365 399 431 468 506 518 558 652 762 891 958 971 1031 1069 1083 1119 1136 1193 1336 1350 1373 1388 1398 1401 1412 1415 1440 1454 2772 2844 2900 2960 2993 3013 3021 3050 3053", "structure_Å": "C1 0.00 0.00 2.35; H2 0.95 -0.46 2.03; H3 0.02 1.06 2.01; H4 -0.09 -0.03 3.44; N5 -1.10 -0.74 1.72; C6 -2.32 -0.53 2.20; C7 -2.59 0.57 3.16; H8 -1.98 1.45 2.93; H9 -2.38 0.25 4.20; H10 -3.64 0.89 3.14; N11 -3.31 -1.57 1.98; C12 -2.77 -2.91 2.41; H13 -1.97 -3.21 1.71; H14 -3.57 -3.66 2.37; H15 -2.36 -2.83 3.43; Si16 -5.04 -1.33 2.68; Cl17 -6.22 -3.01 2.36; Cl18 -6.11 0.43 2.85; Cl19 -4.57 -1.63 4.71; Si(s) -0.62 -1.47 0.05; Si(s) -4.03 -1.59 0.00; Ni(s) -6.29 -1.89 0.11"}}, "notes": ["SiCl3N(C(CH3)(NCH3))(CH3)* is taken as it lands from the gas, with no full bond from its Si to the slab. A form with one may be much lower, and may be the one in which it lands on another face.", "Whatever has over nine atoms other than H is in a wider cell than the rest. Each energy is taken against its own cell's clean slab."], "run_times": ["a search for a fragment's poses with the learned potential PET-MAD (139 atoms): 1,909 s on 16 vCPUs (AMD EPYC).", "a search for a step's saddles with the learned potential PET-MAD (139 atoms): 4,557 s on 16 vCPUs (AMD EPYC).", "rev-vdW-DF2 search for a saddle and its ends in our DFT code, with the learned potential PET-MAD choosing the steps, 2 runs (139 atoms): 3,264 to 6,117 s each on 16 vCPUs (Intel Xeon).", "rev-vdW-DF2 relaxation of a slab in our DFT code (120 atoms): 128 s on 16 vCPUs (Intel Xeon).", "rev-vdW-DF2 single point on a slab in our DFT code, with a search for lower electronic states, 3 runs (120 to 139 atoms): 95 to 882 s each on 16 vCPUs (AMD EPYC, Intel Xeon).", "r²SCAN+rVV10 single point on a slab in our DFT code, with a search for lower electronic states, 2 runs (120 to 139 atoms): 433 to 472 s each on 16 vCPUs (AMD EPYC, Intel Xeon).", "optB88-vdW single point on a slab in our DFT code, with a search for lower electronic states, 2 runs (120 to 139 atoms): 97 to 124 s each on 16 vCPUs (AMD EPYC).", "RPBE single point on a slab in our DFT code, with a search for lower electronic states, 2 runs (120 to 139 atoms): 119 to 327 s each on 16 vCPUs (Intel Xeon).", "searches for saddles and their ends with a learned potential, and not DFT (139 atoms): 31 s on one shared H100.", "rev-vdW-DF2 relaxation of a held top in our DFT code, with the learned potential PET-MAD choosing the steps (139 atoms): 340 s on 16 vCPUs (Intel Xeon).", "rev-vdW-DF2 force constants of an adsorbate by finite differences in our DFT code, 4 runs (139 atoms): 691 to 1,157 s each on 16 vCPUs (AMD EPYC)."]}